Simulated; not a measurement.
{"property": "capture of carriers at a defect's level", "host": "monoclinic HfO₂", "formula": "HfO2", "space_group": "P2_1/c", "defect": "La on a site of Hf next to Y on a site of Hf", "symbol": "La_Hf–Y_Hf", "level": "(+1/0)", "series": ["Capture at the levels of La_Hf–Y_Hf in monoclinic HfO₂", "Capture at the (+1/0) level of La_Hf in monoclinic HfO₂, alone and with a neighbouring defect", "Capture at the (+1/0) level of Y_Hf in monoclinic HfO₂, alone and with a neighbouring defect"], "method": "Every value is calculated by DFT, and not measured, in our plane-wave PAW DFT code. Each is under its method's name: the screened hybrid HSE06; DD-r²SCAN, which is r²SCAN with a share of 1/ε∞ = 0.22 of unscreened exact exchange; the middle-range hybrid HISS; or plain r²SCAN, whose gap is too narrow. The cell has 144 sites, on r²SCAN's lattice, with one mean-value k-point and smooth cutoffs centred on 510 eV (HSE06 and HISS) and 540 eV (DD-r²SCAN and r²SCAN). Each charge's start came from a search of many sites, shapes and spins in r²SCAN and HSE06, on an earlier build. HSE06 relaxed those starts. To find two states that a downhill path joins, one charge's structure is then given the other charge and relaxed. Each method relaxed both states at those spins, and followed each along the line through the minima, with closed shells kept unpolarised. Lower electronic states were searched for at both minima's structures, and not at the other points. The points take a looser SCF tolerance than the default, which moved a test's energy by under 0.2 meV. Where the carrier leaves its orbital on the defect, the difference of the two curves is extended as a straight line. Levels have Kumagai and Oba's correction (Phys. Rev. B 89, 195205), and count from that method's own band edges. The ions beyond the cell are added, as a second vibration that a point charge displaces, to the relaxation energies, Huang–Rhys factors, light, barriers and cross-sections. Cross-sections follow Alkauskas, Yan and Van de Walle (Phys. Rev. B 90, 075202), on each method's anharmonic curves. All take HSE06's electron–phonon coupling with the bands within 26 meV of the edge, uncorrected for the cell's charge, and a point charge's Sommerfeld factor at HSE06's harmonic mean mass. That analysis is by our own code. There is no spin–orbit coupling, dispersion term, vibrational entropy or narrowing of the gap by vibrations.", "lab_check": {"result": "This kind missed most of the marks that were set before it was compared with measurements. Only its levels passed. The figures are HSE06's, mostly for Si, Ge and GaN, and no gate oxide or silicon nitride was checked.", "levels": "Passed in HSE06 and DD-r²SCAN, and missed in the other two. 55 of 57 were found, and missed by 0.13 eV on average (10% of the gap), and by up to 0.67. DD-r²SCAN's missed by 0.13, HISS's by 0.18 and r²SCAN's by 0.28. Differences within a host missed by 0.14 eV, which is 90% of their mean size, though those over 0.2 eV had the right sign in 93% of pairs. The only three in oxides (Ga₂O₃ and ZnO) were all about 0.4 eV too shallow (34 to 71% of their depth). HSE06's gaps of GaN and AlN are 8% too narrow, and the other hybrids' 5 to 16% too wide. Oxides' gaps may be further off.", "relaxation_energies": "Missed. 20 were too large by 0.17 eV on average (53% of the measured mean), as an offset and not a factor, and the other hybrids' were larger still. In GaN about 0.07 eV of that comes from how the measured ones are defined. Changes within a host were good to 28%, and those over 0.1 eV had the right sign in 96% of pairs. Ten phonon energies were 37% too low, largely as they leave out the ions beyond the cell.", "light": "Missed. All 16 energies were too low, by 0.45 eV on average (17%; DD-r²SCAN's missed by 12% and HISS's by 11%) and by up to 1.3 in ZnO, though changes over 0.2 eV within a host all had the right sign. Ten widths in GaN were within 11% on average, but their order was unreliable.", "cross_sections": "Missed badly. 30 of 44 got a value. The 16 that release under three times their relaxation energy were off by a median factor of 10, and by up to 10⁵. The other 14 were off by a median factor of about 6,000, and by up to 10¹⁰ or more, nearly all too low, as were all 7 at attractive centres.", "barriers": "Missed. The cross-sections' own had a value for only 11, which missed by 0.02 eV on average, or as much as their size. Of the 16 classical barriers on the curves, 8 were under 0.1 eV, and the rest were 0.12 to 2.3 eV. So a high barrier or a small cross-section here doesn't show that the real capture is slow."}, "known_error": "A random sample, of 69 levels of 25 defects, was repeated in HSE06 in a cell about twice as large, at one k-point. In gaps over 2 eV the levels moved by 0.3% of the gap on average, the relaxation energies by 1.5% of their mean and the barriers by 5% of theirs. In narrower gaps those were 1.3%, 7% and 27%, the last mostly in a few cases. Cross-sections typically moved under twofold, but at worst by over 10⁵ (in Ge). By the later, fuller set of those repeats, about one in nine distances between the minima, and one in seven Huang–Rhys factors, moved by 10% or more. Searching 26 crossings in all coordinates changed their barriers by about 20% of their mean, and lowered 5 by over 0.1 eV. In a small cell, VASP's HSE06 repeated 172 sums of the two relaxation energies to 0.3% of their mean in the wider gaps, and to 0.5% in the narrower. In one more it ended in another electronic state, and was 55% higher. A barrier that rests on an extended curve is rough. Searching 61 defects again, with three times the random moves, found a lower state at 7 of their 183 stable charges (4%).", "definitions": "Q is the mass-weighted distance along the straight line from the higher charge's minimum (x = 0) to the lower's (x = 1). A charge's relaxation energy is its energy at the other's structure above its own minimum. Its phonon energy is from the cell's curvature along Q about that minimum, and its Huang–Rhys factor counts the phonons in its relaxation. A barrier on the curves is the least classical energy at which the two states meet, with the carrier at its band's edge. Tunnelling or a crossing off the line can make a real activation energy far lower, and a repulsive centre's field adds to it. Marcus's is (released − λ)²/4λ, for the mean relaxation energy λ, where the two are within twofold. A capture is inverted if it releases more than the final charge's relaxation energy. Light's energies are vertical ones, between the level and that band's edge. They're given where they lie in the gap and both charges keep the carrier on the defect, and don't show that it glows. A width is at half height, for a Gaussian. It takes one vibration along the line for all those in the cell, and so is narrower than they would give wherever soft and stiff ones both take part. A cross-section is for direct capture by many phonons alone, into one final structure, and is the coefficient over √(3kT/m), with the density-of-states mass. It leaves out capture through excited or hydrogen-like states, other vibrations, Auger capture and light, so a real one can be far larger. The carrier is taken to be in its band, though many oxides trap holes by themselves. A host's atom between the sites, with an empty site beside it, has sometimes just swung aside by about 1 Å, with its bonds whole. A small v is a vacancy.", "notes_with_values_in_HSE06_unless_they_name_another_method": ["In this host HSE06 traps a hole with no defect, about 0.11 eV from its band's edge. So a defect binds one only by as much as its level is deeper than that."], "band_gap_eV": {"HSE06": 5.72, "DD-r²SCAN": 6.58, "HISS": 6.58, "r²SCAN": 4.59}, "level_above_valence_band_eV": {"HSE06": 0.61, "DD-r²SCAN": 1.05, "HISS": 1.03, "r²SCAN": 0.01}, "distance_between_the_minima_u½Å": {"HSE06": 3.49, "DD-r²SCAN": 3.53, "HISS": 3.51, "r²SCAN": 3.16}, "longest_move_of_an_atom_Å": {"HSE06": 0.24, "DD-r²SCAN": 0.25, "HISS": 0.25, "r²SCAN": 0.2}, "part_of_each_relaxation_energy_from_ions_beyond_the_cell_eV": 0.28, "states": [{"charge": 1, "net_spin_μB": 1, "structure_in_HSE06": "One O lies between the sites, with 1 O at 1.45 Å, 1 Hf at 2.18 Å and 1 Y at 2.23 Å. One La lies on a 7-fold site of Hf, with 7 O at 2.25 to 2.45 Å. One Y lies on a 7-fold site of Hf, with 7 O at 2.12 to 2.35 Å. A 3-fold site of O is empty, 1.05 Å from the O, 3.58 Å from the La and 2.21 Å from the Y.", "relaxation_is_a_rough_one_from_an_extended_curve_in": "HSE06, DD-r²SCAN and r²SCAN", "relaxation_energy_eV": {"HSE06": 1.1, "DD-r²SCAN": 1.23, "HISS": 1.3, "r²SCAN": 0.7}, "phonon_energy_meV": {"HSE06": 27, "DD-r²SCAN": 28, "HISS": 29, "r²SCAN": 22}, "Huang_Rhys_factor": {"HSE06": 34.0, "DD-r²SCAN": 38.0, "HISS": 38.0, "r²SCAN": 23.0}}, {"charge": 0, "net_spin_μB": 0, "structure_in_HSE06": "One O lies between the sites, with 1 O at 1.45 Å, 1 Hf at 2.18 Å and 1 Y at 2.23 Å. One La lies on a 7-fold site of Hf, with 7 O at 2.24 to 2.45 Å. One Y lies on a 7-fold site of Hf, with 7 O at 2.12 to 2.36 Å. A 3-fold site of O is empty, 1.04 Å from the O, 3.52 Å from the La and 2.21 Å from the Y.", "relaxation_energy_eV": {"HSE06": 1.57, "DD-r²SCAN": 1.64, "HISS": 1.73, "r²SCAN": 1.23}, "phonon_energy_meV": {"HSE06": 29, "DD-r²SCAN": 29, "HISS": 30, "r²SCAN": 28}, "Huang_Rhys_factor": {"HSE06": 48.0, "DD-r²SCAN": 49.0, "HISS": 51.0, "r²SCAN": 37.0}}], "electron_capture": {"reaction": "La_Hf–Y_Hf(+1) + e⁻ → La_Hf–Y_Hf(0)", "centre": "attractive", "energy_released_eV": {"HSE06": 5.11, "DD-r²SCAN": 5.53, "HISS": 5.54, "r²SCAN": 4.58}, "barrier_rests_on_an_extended_curve_in": "DD-r²SCAN and r²SCAN", "Marcus's_barrier_eV": {"HSE06": "over 2.5", "DD-r²SCAN": "over 2.5", "HISS": "over 2.5", "r²SCAN": "over 2.5"}, "emitted_light_eV": {"HSE06": 3.54, "DD-r²SCAN": 3.89, "HISS": 3.81, "r²SCAN": 3.35}, "its_width_at_0_K_eV": {"HSE06": 0.62, "DD-r²SCAN": 0.63, "HISS": 0.65, "r²SCAN": 0.57}, "doubts_on_the_cross_section": "In HSE06 the capture releases over three times its relaxation energy, where one vibration gives far too little, and other routes usually take over. An attractive centre often captures much faster through its hydrogen-like states.", "direct_multiphonon_cross_section_at_300_K_cm²": {"HSE06": "under 1e-24", "DD-r²SCAN": "under 1e-24", "HISS": "under 1e-24", "r²SCAN": "under 1e-24"}, "in_HSE06": {"coupling_eV_per_u½Å": 0.02, "coupling_taken_at": "La_Hf–Y_Hf(+1)", "Sommerfeld_factor_at_300_K": 10.0}}, "hole_capture": {"reaction": "La_Hf–Y_Hf(0) + h⁺ → La_Hf–Y_Hf(+1)", "centre": "neutral", "energy_released_eV": {"HSE06": 0.61, "DD-r²SCAN": 1.05, "HISS": 1.03, "r²SCAN": 0.01}, "barrier_rests_on_an_extended_curve_in": "HSE06, DD-r²SCAN and r²SCAN", "barrier_on_the_curves_eV": {"HSE06": 0.07, "DD-r²SCAN": 0.01, "HISS": 0.02}, "Marcus's_barrier_eV": {"HSE06": 0.1, "DD-r²SCAN": 0.03, "HISS": 0.04, "r²SCAN": 0.24}, "absorbed_light_that_frees_the_carrier_eV": {"HSE06": 2.18, "DD-r²SCAN": 2.69, "HISS": 2.76, "r²SCAN": 1.23}, "direct_multiphonon_cross_section_at_300_K_cm²": {"HSE06": 3.2e-16, "DD-r²SCAN": 2.9e-15, "HISS": 2e-15, "r²SCAN": 2e-18}, "its_range_among_the_hybrids_in_decades": 1.0, "in_HSE06": {"coupling_eV_per_u½Å": 0.0092, "coupling_taken_at": "La_Hf–Y_Hf(+1)", "Sommerfeld_factor_at_300_K": 1.0, "coefficient_at_300_K_cm³_per_s": 2.1e-09, "cross_section_cm²": {"150 K": 2.2e-16, "450 K": 4e-16}, "its_activation_energy_near_300_K_eV": 0.02}}, "agreement_between_methods": {"the_level_lies": {"in the gap's lower half": "HSE06, DD-r²SCAN, HISS and r²SCAN"}, "the_lower_barrier_on_the_curves_is": {"the hole's": "HSE06, DD-r²SCAN, HISS and r²SCAN"}, "the_electron's_capture_is": {"inverted": "HSE06, DD-r²SCAN, HISS and r²SCAN"}, "the_hole's_capture_is": {"not inverted": "HSE06, DD-r²SCAN, HISS and r²SCAN"}, "range_of_λ_among_the_hybrids_as_percent_of_its_mean": 13}, "atoms_in_HSE06": {"orbital_that_takes_the_carrier": "By Löwdin's projections at x = 0.5 and one k-point, which can make like atoms differ, it has 42% on O9 (mostly p) and 31% on O11 (mostly p), and 10% on the half of the atoms that is furthest from the defect.", "bonds_and_near_distances_that_change_most_Å_from_+1_to_0": ["O9–O11 2.09 → 2.42", "Hf4–O13 2.112 → 2.240", "O9–La1 2.365 → 2.243", "Hf5–O11 2.199 → 2.083", "Hf4–O11 2.410 → 2.325", "Hf3–O12 2.064 → 2.143", "Hf4–O9 2.049 → 1.976"], "columns": "atom | place at x = 0, in Å from the defect's middle | move to x = 1, in Å | moments at x = 0 and 1, in μB | Bader charges likewise", "nearest_atoms": ["O1 | -1.14 0.30 -0.52 | 0.00 0.00 0.01 | 0.00 0.00 | -0.75 -0.75", "La1 | 2.28 1.10 0.18 | -0.07 0.02 0.00 | 0.04 0.00 | 2.20 2.18", "Y1 | 0.01 -1.58 -0.18 | 0.00 0.00 -0.01 | 0.00 0.00 | 2.25 2.24", "O2 | -1.10 -0.32 -1.83 | -0.01 0.01 0.00 | 0.00 0.00 | -0.76 -0.76", "O3 | -1.91 -2.43 -0.50 | 0.00 0.00 0.00 | 0.00 0.00 | -1.37 -1.38", "Hf1 | -2.97 1.28 0.13 | 0.00 0.00 0.00 | 0.00 0.00 | 2.77 2.76", "O4 | 0.76 -2.96 1.32 | 0.00 0.00 -0.01 | 0.00 0.00 | -1.41 -1.41", "O5 | 1.19 -3.01 -1.41 | 0.00 -0.01 0.00 | 0.00 0.00 | -1.40 -1.41", "O6 | 3.44 2.91 -0.51 | -0.02 0.02 -0.01 | 0.00 0.00 | -1.34 -1.34", "O7 | 1.43 -0.35 -1.45 | -0.01 -0.01 -0.02 | 0.00 0.00 | -1.40 -1.41", "O8 | 0.89 -0.37 1.54 | -0.04 0.00 0.01 | 0.00 0.00 | -1.41 -1.41", "Hf2 | -0.36 0.89 2.58 | -0.02 0.01 0.01 | 0.00 0.00 | 2.74 2.73", "O9 | 4.42 0.17 0.59 | -0.23 -0.04 -0.01 | 0.49 0.00 | -1.05 -1.35", "O10 | -2.10 1.76 1.99 | -0.02 0.00 0.01 | 0.00 0.00 | -1.37 -1.37", "Hf3 | 4.72 0.88 2.57 | 0.01 -0.07 -0.11 | 0.00 0.00 | 2.75 2.76", "Hf4 | 5.20 -1.49 -0.31 | -0.02 0.11 0.10 | 0.00 0.00 | 2.77 2.76", "O11 | 6.27 -0.26 1.46 | 0.12 -0.06 0.01 | 0.39 0.00 | -1.15 -1.41", "O12 | 5.37 2.31 3.90 | 0.00 -0.02 -0.04 | 0.00 0.00 | -1.40 -1.41", "O13 | 6.24 -2.93 -1.45 | 0.00 0.01 0.02 | 0.00 0.00 | -1.41 -1.41", "Hf5 | 6.93 -1.81 2.87 | 0.01 0.03 -0.02 | 0.02 0.00 | 2.77 2.77"]}, "curves_in_HSE06": {"columns": "x | Q in u½Å | the cell's energy in eV above its own minimum, of La_Hf–Y_Hf(+1) | of La_Hf–Y_Hf(0). Brackets mark a point that the curve leaves out, as one charge's electrons are changing their state there or before it, and a dash one that wasn't obtained.", "points": ["-1.40 | -4.90 | 2.619 | (7.952)", "-1.06 | -3.71 | 1.420 | 5.862", "-0.72 | -2.52 | 0.621 | 4.001", "-0.38 | -1.33 | 0.164 | 2.513", "0.00 | 0.00 | 0.000 | 1.283", "0.25 | 0.87 | 0.062 | 0.711", "0.50 | 1.74 | 0.232 | 0.312", "0.75 | 2.62 | 0.475 | 0.077", "1.00 | 3.49 | (0.614) | 0.000", "1.34 | 4.66 | (0.744) | 0.137", "1.70 | 5.94 | (1.186) | 0.598", "2.08 | 7.25 | (1.962) | 1.401", "2.47 | 8.61 | (3.135) | 2.602"]}, "host_crystal": {"primitive_cell_Å": ["5.1136 0.0000 -0.0068", "0.0000 5.1816 0.0000", "-0.8647 0.0000 5.2237"], "supercell_matrix": [[-1, 2, -1], [1, 2, 1], [2, -1, -1]], "nearest_image_Å": 12.4, "means_over_directions_in_r²SCAN": {"optical_permittivity": 4.55, "static_permittivity": 17.6, "mean_longitudinal_optical_phonon_meV": 83}, "masses_of_one_band_and_valley_in_HSE06": {"electron": {"density_of_states": 1.6, "harmonic_mean": 1.3}, "hole": {"density_of_states": 3.1, "harmonic_mean": 2.7}}}, "run_times": ["HSE06 relaxation and search for lower electronic states in our DFT code, 3 runs (144 atoms): 32 to 55 s each on one H100.", "HSE06 in our DFT code: both charges' relaxations, the points of both curves, and the searches for lower electronic states (144 atoms): 250 s on one H100.", "HSE06 relaxation of the perfect supercell, and band edges in the primitive cell, in our DFT code (144 atoms): 19 s on one H200.", "HSE06 electron–phonon couplings with the band edges in our DFT code (144 atoms): 117 s on one H100.", "DD-r²SCAN in our DFT code: both charges' relaxations, the points of both curves, and the searches for lower electronic states (144 atoms): 314 s on one H100.", "DD-r²SCAN relaxation of the perfect supercell, and band edges in the primitive cell, in our DFT code (144 atoms): 17 s on one H200.", "HISS in our DFT code: both charges' relaxations, the points of both curves, and the searches for lower electronic states (144 atoms): 403 s on one H100.", "HISS relaxation of the perfect supercell, and band edges in the primitive cell, in our DFT code (144 atoms): 49 s on one H200.", "r²SCAN in our DFT code: both charges' relaxations, the points of both curves, and the searches for lower electronic states (144 atoms): 1,259 s on 32 vCPUs (Intel Xeon 6975P-C).", "r²SCAN relaxation of the perfect supercell, and band edges in the primitive cell, in our DFT code (144 atoms): 20 s on 32 vCPUs (AMD EPYC)."]}